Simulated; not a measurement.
{"formula": "NaGaCr2O8", "space_group": "C2/m", "property": "spin–orbit splittings at the band edges", "method": {"name": "r²SCAN with spin–orbit coupling", "program": "dft", "known_error": "In our tests on 11 semiconductors with no atom heavier than tellurium, r²SCAN's split-off energies were typically 5% under the measured ones (in Carrier and Wei, arXiv:cond-mat/0403409), while its gaps are usually too narrow, and its spin splittings have had only one test against measurement (Sakano et al., arXiv:1205.3005)."}, "notes": ["The bands, and so the gap, were made self-consistent with spin–orbit coupling, with no atom moved.", "The crystal has an inversion, which with time reversal keeps every level twofold, so no band's spins are split.", "Coordinates of k are in the reciprocal axes of the conventional cell.", "The remaining notes are on the crystal's structure and ground state.", "The gap in r²SCAN is typically 20 to 30% too narrow, by our tests."], "values": {"r²SCAN_gap_without_the_coupling_eV": 2.49, "r²SCAN_gap_with_the_coupling_eV": 2.49, "valence_top_at": "zone-boundary point k = (0, 0, 0.5)", "conduction_bottom_at": "near k = (1, 0.22, 0)", "valence_spin_splitting_meV": 0, "valence_spin_splitting_coefficient_α_eV_Å": 0, "conduction_spin_splitting_meV": 0, "conduction_spin_splitting_coefficient_α_eV_Å": 0}, "structure": {"cell": {"a": 8.435, "b": 5.461, "c": 6.819, "beta": 90.57}, "sites": [["Na", "2a", 0, 0, 0], ["Ga", "2c", 0, 0, 0.5], ["Cr", "4i", 0.3624, 0, 0.7254], ["O", "4i", 0.2295, 0, 0.5501], ["O", "4i", 0.281, 0, 0.934], ["O", "8j", 0.026, 0.2474, 0.294]], "relaxed_in": "r²SCAN", "starting_structure": "a calculated one from the Materials Cloud three-dimensional crystals database, as copied in the data set Massive Atomic Diversity"}, "ground_state": {"method": "r²SCAN", "program": "dft", "energy_above_hull_meV_per_atom": 0, "magnetic_order": "none"}, "notes_on_the_results": {"notes": ["Without the coupling, neither edge is a threefold level that lies clear of the other bands, so no split-off energy is given."]}, "run_times": {"this_property": ["r²SCAN+SOC single point with band energies (12 atoms, 60 k-points, with a search for the band edges over many further k-points): 10 s on 16 vCPUs (AMD EPYC)."]}}